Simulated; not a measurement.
{"formula": "CuP4Se3Cl", "space_group": "P2_1/c", "property": "refractive index and optical absorption", "method": {"name": "r²SCAN+rVV10 by independent particles, moved to HSE06's gap, without excitons, local fields, phonons or spin–orbit coupling", "program": "dft", "known_error": "In our tests on 54 crystals with direct gaps over 1.2 eV, it missed the refractive index measured below the gap by 3% on average, while Abbe numbers were about a quarter too high, and absorption near the edge was often only half the measured."}, "notes": ["Local fields would lower the index and the absorption most for light polarised perpendicular to its layers. In our tests on four layered semiconductors, that index less the one within the layers was 0.2 to 0.6 too high, so a large birefringence may be half the real one, and a small one many times too small or of the wrong sign.", "The onsets share the error of HSE06's gap. In our tests on 80 compounds of Cu or Ag, HSE06 missed the measured gap by 0.35 eV on average, and was usually too narrow.", "Coordinates of k are in the reciprocal axes of the conventional cell.", "The remaining notes are on the crystal's structure and ground state.", "r²SCAN binds monovalent Cu in halides too weakly against divalent Cu and the metal, by 0.3 to 0.5 eV for each Cu atom in our tests against measurement. So it makes the real CuCl, CuBr and CuI unstable, and halides with less Cu too stable.", "r²SCAN+rVV10 puts Cu's and Ag's filled d levels too high, so such a compound's gap is typically 0.6 to 1.1 eV too narrow, and can close."], "structure": {"cell": {"a": 12.327, "b": 11.196, "c": 6.378, "beta": 100.96}, "sites": [["Cu", "4e", 0.0165, 0.1425, 0.24], ["P", "4e", 0.1438, 0.5698, 0.2076], ["P", "4e", 0.1591, 0.0435, 0.431], ["P", "4e", 0.221, 0.6469, 0.9477], ["P", "4e", 0.4091, 0.0355, 0.7761], ["Se", "4e", 0.2829, 0.5178, 0.4732], ["Se", "4e", 0.3068, 0.1604, 0.5394], ["Se", "4e", 0.404, 0.632, 0.0716], ["Cl", "4e", 0.0294, 0.1677, 0.8901]], "relaxed_in": "r²SCAN+rVV10", "starting_structure": "a calculated one from the Materials Project"}, "values": {"refractive_index_at_long_wavelengths": 2.56, "electronic_permittivity": 6.56, "refractive_index_at_589_nm": 2.77, "refractive_index_at_589_nm_by_polarisation": {"at 7° from c": 2.67, "along b": 2.67, "nearly perpendicular to the bc plane": 2.98}, "birefringence_at_long_wavelengths": 0.24, "birefringence_at_589_nm": 0.311, "abbe_number": null, "onset_of_direct_absorption_at_1_per_μm_eV": 2.56, "onset_above_band_gap_eV": 0.07, "onset_of_direct_absorption_at_10_per_μm_eV": 3.07, "direct_absorption_at_589_nm_per_μm": 0, "efficiency_of_an_ideal_solar_cell_0.5_μm_thick_by_direct_absorption_percent": 11.1}, "ground_state": {"method": "r²SCAN+rVV10", "program": "dft", "energy_above_hull_meV_per_atom": 17, "magnetic_order": "none"}, "notes_on_the_results": {"notes": ["Every transition is moved up by 0.79 eV, which makes the least direct gap 2.52 eV, as in HSE06. The band gap in HSE06 is 2.50 eV, and without phonons nothing is absorbed between the two.", "The transition across r²SCAN+rVV10's least direct gap, at a point near k = (0.39, 0.06, 0.29), is weak: its Kane energy 2|p|²/m is 0.10 eV, as a mean over polarisations. The first transition at that point whose mean Kane energy is 1 eV or more lies 0.82 eV higher.", "Some polarisation reaches 1 per μm at 2.53 eV, and at 2.68 eV all of them do, a spread of 0.16 eV. The first polarisation lies at 26° from c and the last at 49° from c, 75° apart.", "Up to 10 eV, the mean ε₂, smoothed by 0.1 eV, has peaks of 8.8 at 5.1 eV and 7.6 at 7.2 eV.", "The mean index rises by 0.2855 from 656 to 486 nm, for an Abbe number of 6.2, which doesn't count, since the crystal absorbs at or near those wavelengths.", "Sunlight (AM1.5G) offers 6.3 mA/cm² above the band gap of 2.50 eV, of which a film 500 nm thick on a mirror, with no reflection at its front, absorbs 5.5. With only the radiative loss of a perfect absorber with that gap, a film's efficiency would be 11.1%."]}, "run_times": {"this_property": ["HSE06 single point with band energies (36 atoms, 12 k-points, bands at 8 k-points): 67 s on 32 vCPUs (Intel Xeon).", "r²SCAN+rVV10 single point with independent-particle optics (36 atoms, 24 k-points, 12-point k-mesh for the optics, 346 bands, k·p interpolation between the k-points): 72 s on 16 vCPUs (AMD EPYC).", "r²SCAN+rVV10 single point with independent-particle optics (36 atoms, 24 k-points, 1 k-point for the optics, 61 empty bands): 43 s on 16 vCPUs (AMD EPYC).", "Together these used 66 vCPU-minutes."]}}